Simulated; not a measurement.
{"formula": "VSe2", "space_group": "P-3m1", "property": "relaxed structure and ground state", "method": {"name": "BEEF-vdW", "program": "VASP 6.6.1", "in_general": "The crystal is relaxed with density functional theory in VASP, a plane-wave PAW code, using BEEF-vdW, a nonlocal van der Waals functional that was trained on molecules, solids and surfaces, with spin. DFT starts from a learned potential's guess (PET-MAD or PET-OMat) where that lies near the starting structure, and from the starting structure too where the guess goes far. A few collinear magnetic orders are tried wherever a moment survives, and the relaxation keeps the starting symmetry unless such an order lowers it. All this is at 0 K, for perfectly ordered crystals, without zero-point energy, spin–orbit coupling or a Hubbard U. VASP gives the energies, forces and stresses, and our own optimiser moves the atoms and the cell, with the stress corrected for the finite cutoff.", "caveats": ["The ground state's runs didn't search the filling of the open d or f shell, so a state of lower energy, perhaps with a gap, may have been missed."]}, "caution": "Some of these results are doubtful; see the notes after them.", "values": {"volume_Å3_per_atom": 22.21, "density_g_per_cm3": 5.21, "formation_energy_eV_per_atom": -0.657, "band_gap_eV": 0.0, "magnetic_order": "ferromagnetic", "net_spin_moment_μB_per_formula_unit": 1.01, "largest_atomic_spin_moment_μB": 1.09}, "structure": {"cell": {"a": 3.423, "c": 6.568}, "sites": [["V", "1a", 0, 0, 0], ["Se", "2d", "1/3", "2/3", 0.2369]], "relaxed_in": "BEEF-vdW", "starting_structure": "a calculated one from the Materials Project", "before_relaxation": {"space_group": "P-3m1", "cell": {"a": 3.426, "c": 6.35}, "sites": [["V", "1a", 0, 0, 0], ["Se", "2d", "1/3", "2/3", 0.2413]]}}, "notes_on_the_results": {"notes": ["Relaxed VSe₂: space group P-3m1, 3 atoms in the primitive cell, 22.21 Å³ per atom, 5.21 g/cm³", "Neighbours: V has 6 Se at 2.52 Å [VSe₆ octahedron, angles 86 to 94°]. Se has 3 V at 2.52 Å. The shortest V–V distance is 3.42 Å.", "The strongest bonds, judged by their lengths, form layers, and the shortest contact between those is Se–Se at 3.98 Å.", "DFT ends in this structure both from the starting structure and from a learned potential's guess.", "Formation energy: −0.657 eV per atom, from bcc V (space group Im-3m) and trigonal Se (space group P3_121).", "Magnetism: undecided, since the lowest states are too close to rank with confidence. One has opposed spins and no net moment, and the results here are for another, which is ferromagnetic, with a net moment of 1.01 μB per formula unit (μ₀M = 0.176 T). The moments within atomic spheres, whose radii are about 0.4 of each atom's shortest bond and so grow with it, are V 1.09, Se −0.10 μB.", "No state is clearly lower than this one, of those found from nine collinear starts. On the structure relaxed from parallel spins, rougher runs with fewer k-points give the states these energies in meV per V, by the share of V–V pairs that are opposed: parallel, 0; none at 3.41 Å and all at 6.60 Å, +1.0; 2/3 at 3.41 Å and none at 6.60 Å (0.8 μB on V), +20; 2/3 at 3.41 Å and all at 6.60 Å (0.8 μB on V), +21. With each relaxed and with the full k-points, the best other state (1/3 at 3.41 Å and none at 6.60 Å) lies 0.1 meV per V lower. That is within these runs' error, and here parallel spins are shown. The list leaves out further states, from +21 up.", "The V ions lie on a symmetry axis with their d level partly filled, and no run started from a Jahn–Teller distortion that alternates from ion to ion. So BEEF-vdW could have missed a gap that needs such a distortion, or an order of the orbitals or charges.", "Band gap (BEEF-vdW): none, so it is a metal. The density of states at the Fermi level, averaged over about 0.1 eV, is 0.43 per eV per atom. Its spin polarisation is 38%, in favour of the majority spin."]}, "run_times": {"this_calculation": ["VASP, BEEF-vdW single point, 14 runs (light settings): from 18 s (3 atoms, 405 k-points) to 5.1 min (12 atoms, 144 k-points, spin-polarised) on 16 vCPUs, summing to 22 min.", "The learned potential PET-OMat, finite-difference Hessian to precondition DFT's relaxation, 11 runs: from 8 s (3 atoms) to 11 s (12 atoms) on 4 vCPUs (Intel Xeon), summing to 99 s.", "VASP, BEEF-vdW relaxation, 11 runs (spin-polarised): from 1.7 min (3 atoms, 375 k-points, 3 steps) to 66 min (12 atoms, 512 k-points, 5 steps) on 16 vCPUs, summing to 3.8 h.", "VASP, BEEF-vdW single point with band energies (3 atoms, 2,048 k-points, bands at 208 k-points, spin-polarised): 3.1 min on 16 vCPUs (AMD EPYC).", "Together these used 67 vCPU-hours."]}}